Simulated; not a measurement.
{"formula": "Rb2ZnH4", "space_group": "Pnma", "property": "effective masses", "method": {"name": "r²SCAN without spin–orbit coupling or phonons, as the bare bands' conductivity masses, averaged over each edge's carriers at 300 K", "program": "The DFT code and BoltzTraP2 26.3.1", "known_error": "In our tests against HSE06 with spin–orbit coupling, r²SCAN's mean masses were 8% off for the electrons of 12 semiconductors and 13% off for the holes of nine, which were mostly too light."}, "notes": ["A carrier's mass is the harmonic mean over directions.", "The distance to the next band is the least at one k-point, among the states within 0.1 eV of the edge.", "Coordinates of k are in the reciprocal axes of the conventional cell.", "The remaining notes are on the crystal's structure and ground state.", "The gap in r²SCAN is typically 20 to 30% too narrow, by our tests."], "caution": "Some of these results are doubtful; see the notes after them.", "structure": {"cell": {"a": 8.142, "b": 5.997, "c": 10.55}, "sites": [["Rb", "4c", 0.0172, 0.25, 0.185], ["Rb", "4c", 0.3407, 0.25, 0.9045], ["Zn", "4c", 0.2578, 0.25, 0.5825], ["H", "4c", 0.1949, 0.25, 0.4337], ["H", "4c", 0.459, 0.25, 0.5937], ["H", "8d", 0.1835, 0.0261, 0.652]], "relaxed_in": "r²SCAN", "starting_structure": "a calculated one from the Materials Project"}, "values": {"electron_mass_mₑ": 0.61, "electron_masses_by_direction_mₑ": {"along b": 0.47, "along a": 0.54, "along c": 1.1}, "electron_density_of_states_mass_mₑ": 1.4, "effective_density_of_conduction_states_at_300_K_per_cm3": 4.4e+19, "conduction_bottom_at": "near k = (0.25, 0, 0)", "distance_to_the_next_conduction_band_eV": 0.0, "hole_mass_mₑ": 2.7, "hole_masses_by_direction_mₑ": {"along a": 1.4, "along b": 4.5, "along c": 5.7}, "hole_density_of_states_mass_mₑ": 5.3, "effective_density_of_valence_states_at_300_K_per_cm3": 3e+20, "valence_top_at": "near k = (0, 0.2, 0)", "distance_to_the_next_valence_band_eV": 0.0}, "ground_state": {"method": "r²SCAN", "program": "dft", "energy_above_hull_meV_per_atom": 0, "magnetic_order": "none"}, "notes_on_the_results": {"notes": ["HSE06 puts the conduction bottom near k = (0, 0.34, 0.02), so the electrons' masses may differ from these."]}, "run_times": {"this_property": ["r²SCAN single point with band energies, 6 runs (28 atoms, 24 k-points): from 8 s (bands at 30 k-points) to 44 s (bands at 320 k-points) on 16 vCPUs (AMD EPYC), summing to 2.5 min.", "r²SCAN single point with band energies (28 atoms, 24 k-points, bands at 2 k-points): 13 s on 4 vCPUs (AMD EPYC).", "BoltzTraP2, band interpolation and Boltzmann transport (28 atoms, 14 bands, 645 irreducible k-points): 14 s on 4 vCPUs (AMD EPYC).", "Together these used 42 vCPU-minutes."]}}